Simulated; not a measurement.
{"material": "amorphous Al₀.₈Zr₀.₂O₁.₆ on GaN", "family": "amorphous insulators on GaN and silicon carbide", "design": {"channel": "GaN", "host": "Al", "guest": "Zr", "share": 0.2, "nitrogen": 0}, "what": "one periodic stack of amorphous Al₀.₈Zr₀.₂O₁.₆ and GaN(0001), with two interfaces", "formula": "Al36Ga120Zr9H18N120O81", "method": "Quenched from the melt with the learned potential PET-MAD, and partly relaxed in r²SCAN with the channel's inner planes held. The barriers use this stack's line-up, HSE06 edges for the channel, and dielectric-dependent PBE0 edges for the vibrating glass. The channel is two mirrored halves, whose backs are capped with hydrogen and face each other across a gap.", "check_against_measurements": {"summary": "Barriers for holes were compared with 18 photoemission values from three groups, mostly of simple oxides on GaN. A change of insulator within one group's values was 0.63 eV off, against 1.03 eV for predicting no change, but among the metal oxides alone it was hardly better than predicting no change. Barriers for electrons failed the same check (1.6 eV off, no better than no change), and oxynitrides, the interface's own dipole and the other properties are unchecked.", "properties": {"barrier for holes": {"bar": "missed, with an error in a change of 0.63 eV, where 0.5 was allowed and predicting no change gives 1.03", "least_change_taken_as_resolved": "0.65 eV"}}, "failed": {"barrier for electrons": "an error in a change of 1.63 eV, against a bar of 0.50 and 1.60 for predicting no change"}}, "known_limit": "Against 12 measured cases on GaN and SiC, ten of this method's conduction edges were within about 0.8 eV, as often high as low. MgO's was about 3 eV too low, and that of an oxide of Al and Ti 1.5 eV too high. So a change in the barrier for electrons between insulators was no better than predicting none.", "caveats": ["By our own rule, a cell is partly crystallised if its cations' strongest Bragg peak is over half a perfect crystal's. Glassy ones have 0.15 to 0.4 of it, and some lie between.", "The hybrid's gaps of these glasses can miss those of real films by about 2 eV either way. Silica's is 9.9 eV against a measured 8.9 (Afanas'ev and Stesmans, 2000), and MgO's barriers on GaN are 2.3 eV for holes and 0.1 for electrons, against a measured 1.2 and 2.8 (Supardan and colleagues, 2019)."], "against_photoemission": "This very pair wasn't compared. In the check's Al₂O₃ on GaN, the insulator's conduction edge over the channel's valence edge is 0.13 eV above the median of 3 series of measurements (whose values span 0.8 eV), and the barrier for holes is within 0.1 eV of the median of 2 series of measurements (whose values span 0.8 eV). This design may miss by another amount.", "quench_ps": 13.8, "partly_crystallised": false, "strongest_bragg_peak_of_the_cations": 0.199, "barriers_ev": {"electrons": 2.253, "holes": 1.509}, "r2scan_gap_at_one_k_point_ev": 1.981, "largest_force_left_ev_angstrom": 0.073, "structure_from_learned_potential": {"lattice_angstrom": [[9.567, 5.524, 0.0], [-9.567, 5.524, 0.0], [0.0, 0.0, 45.356]], "sites_fractional": [["Ga", 0.002, 0.4984, 0.6172], ["Ga", 0.1744, 0.8335, 0.6183], ["Ga", 0.9999, 0.0015, 0.6181], ["Ga", 0.1717, 0.332, 0.6176], ["Ga", 0.3362, 0.6571, 0.6191], ["Ga", 0.331, 0.1648, 0.6204], ["Ga", 0.5103, 0.498, 0.6195], ["Ga", 0.672, 0.8321, 0.6182], ["Ga", 0.5027, 0.0031, 0.6152], ["Ga", 0.6716, 0.3308, 0.6203], ["Ga", 0.842, 0.6677, 0.6177], ["Ga", 0.8311, 0.1642, 0.6155], ["N", 0.1716, 0.665, 0.6046], ["N", 0.3336, 0.0001, 0.6043], ["N", 0.166, 0.1648, 0.6038], ["N", 0.3413, 0.495, 0.604], ["N", 0.5013, 0.8297, 0.6056], ["N", 0.5022, 0.3264, 0.6055], ["N", 0.6755, 0.6696, 0.6042], ["N", 0.8342, 0.9986, 0.6033], ["N", 0.6671, 0.1687, 0.6023], ["N", 0.8359, 0.4983, 0.6041], ["N", 0.0075, 0.8366, 0.6055], ["N", 0.0026, 0.3322, 0.6045], ["Ga", 0.1677, 0.6667, 0.5614], ["Ga", 0.3328, 0.0007, 0.5612], ["Ga", 0.1669, 0.1665, 0.5613], ["Ga", 0.3348, 0.4991, 0.5613], ["Ga", 0.5001, 0.8321, 0.5616], ["Ga", 0.5002, 0.3319, 0.5623], ["Ga", 0.6674, 0.6668, 0.5613], ["Ga", 0.8334, 0.9994, 0.5607], ["Ga", 0.6666, 0.1681, 0.5602], ["Ga", 0.8328, 0.499, 0.5612], ["Ga", 0.001, 0.834, 0.5616], ["Ga", 0.0008, 0.3334, 0.5611], ["N", 0.0, 0.5, 0.5472], ["N", 0.1667, 0.8333, 0.5472], ["N", 0.0, 0.0, 0.5472], ["N", 0.1667, 0.3333, 0.5472], ["N", 0.3333, 0.6667, 0.5472], ["N", 0.3333, 0.1667, 0.5472], ["N", 0.5, 0.5, 0.5472], ["N", 0.6667, 0.8333, 0.5472], ["N", 0.5, 0.0, 0.5472], ["N", 0.6667, 0.3333, 0.5472], ["N", 0.8333, 0.6667, 0.5472], ["N", 0.8333, 0.1667, 0.5472], ["Ga", 0.0, 0.5, 0.5041], ["Ga", 0.1667, 0.8333, 0.5041], ["Ga", 0.0, 0.0, 0.5041], ["Ga", 0.1667, 0.3333, 0.5041], ["Ga", 0.3333, 0.6667, 0.5041], ["Ga", 0.3333, 0.1667, 0.5041], ["Ga", 0.5, 0.5, 0.5041], ["Ga", 0.6667, 0.8333, 0.5041], ["Ga", 0.5, 0.0, 0.5041], ["Ga", 0.6667, 0.3333, 0.5041], ["Ga", 0.8333, 0.6667, 0.5041], ["Ga", 0.8333, 0.1667, 0.5041], ["N", 0.1667, 0.6667, 0.49], ["N", 0.3333, 1.0, 0.49], ["N", 0.1667, 0.1667, 0.49], ["N", 0.3333, 0.5, 0.49], ["N", 0.5, 0.8333, 0.49], ["N", 0.5, 0.3333, 0.49], ["N", 0.6667, 0.6667, 0.49], ["N", 0.8333, 1.0, 0.49], ["N", 0.6667, 0.1667, 0.49], ["N", 0.8333, 0.5, 0.49], ["N", 0.0, 0.8333, 0.49], ["N", 1.0, 0.3333, 0.49], ["Ga", 0.1667, 0.6667, 0.4468], ["Ga", 0.3333, 1.0, 0.4468], ["Ga", 0.1667, 0.1667, 0.4468], ["Ga", 0.3333, 0.5, 0.4468], ["Ga", 0.5, 0.8333, 0.4468], ["Ga", 0.5, 0.3333, 0.4468], ["Ga", 0.6667, 0.6667, 0.4468], ["Ga", 0.8333, 1.0, 0.4468], ["Ga", 0.6667, 0.1667, 0.4468], ["Ga", 0.8333, 0.5, 0.4468], ["Ga", 0.0, 0.8333, 0.4468], ["Ga", 1.0, 0.3333, 0.4468], ["N", 0.0, 0.5, 0.4327], ["N", 0.1667, 0.8333, 0.4327], ["N", 0.0, 0.0, 0.4327], ["N", 0.1667, 0.3333, 0.4327], ["N", 0.3333, 0.6667, 0.4327], ["N", 0.3333, 0.1667, 0.4327], ["N", 0.5, 0.5, 0.4327], ["N", 0.6667, 0.8333, 0.4327], ["N", 0.5, 0.0, 0.4327], ["N", 0.6667, 0.3333, 0.4327], ["N", 0.8333, 0.6667, 0.4327], ["N", 0.8333, 0.1667, 0.4327], ["Ga", 0.0, 0.5, 0.3896], ["Ga", 0.1667, 0.8333, 0.3896], ["Ga", 0.0, 0.0, 0.3896], ["Ga", 0.1667, 0.3333, 0.3896], ["Ga", 0.3333, 0.6667, 0.3896], ["Ga", 0.3333, 0.1667, 0.3896], ["Ga", 0.5, 0.5, 0.3896], ["Ga", 0.6667, 0.8333, 0.3896], ["Ga", 0.5, 0.0, 0.3896], ["Ga", 0.6667, 0.3333, 0.3896], ["Ga", 0.8333, 0.6667, 0.3896], ["Ga", 0.8333, 0.1667, 0.3896], ["N", 0.1667, 0.6667, 0.3755], ["N", 0.3333, 1.0, 0.3755], ["N", 0.1667, 0.1667, 0.3755], ["N", 0.3333, 0.5, 0.3755], ["N", 0.5, 0.8333, 0.3755], ["N", 0.5, 0.3333, 0.3755], ["N", 0.6667, 0.6667, 0.3755], ["N", 0.8333, 1.0, 0.3755], ["N", 0.6667, 0.1667, 0.3755], ["N", 0.8333, 0.5, 0.3755], ["N", 0.0, 0.8333, 0.3755], ["N", 1.0, 0.3333, 0.3755], ["H", 0.3333, 1.0, 0.353], ["H", 0.1667, 0.1667, 0.353], ["H", 0.3333, 0.5, 0.353], ["H", 0.5, 0.8333, 0.353], ["H", 0.6667, 0.6667, 0.353], ["H", 0.6667, 0.1667, 0.353], ["H", 0.8333, 0.5, 0.353], ["H", 0.0, 0.8333, 0.353], ["H", 1.0, 0.3333, 0.353], ["Ga", 0.9957, 0.4979, 0.0017], ["Ga", 0.158, 0.8272, 0.9976], ["Ga", 0.0002, 0.0003, 0.9985], ["Ga", 0.1672, 0.3342, 0.0018], ["Ga", 0.3281, 0.6704, 0.0016], ["Ga", 0.3294, 0.1657, 0.0025], ["Ga", 0.4958, 0.5024, 0.0004], ["Ga", 0.6611, 0.8312, 0.996], ["Ga", 0.4976, 0.0027, 0.9983], ["Ga", 0.6663, 0.3343, 0.0016], ["Ga", 0.8288, 0.668, 0.9979], ["Ga", 0.8272, 0.1625, 0.0007], ["N", 0.1603, 0.6664, 0.0151], ["N", 0.3269, 0.9947, 0.013], ["N", 0.1618, 0.1658, 0.015], ["N", 0.3293, 0.5021, 0.0151], ["N", 0.4989, 0.8355, 0.0132], ["N", 0.4973, 0.3356, 0.0148], ["N", 0.6637, 0.6688, 0.0134], ["N", 0.8304, 0.9957, 0.0124], ["N", 0.6646, 0.1664, 0.0151], ["N", 0.8319, 0.5041, 0.014], ["N", 0.9966, 0.8335, 0.0133], ["N", 0.9964, 0.3293, 0.0142], ["Ga", 0.1661, 0.6673, 0.0575], ["Ga", 0.3324, 0.998, 0.0565], ["Ga", 0.1653, 0.1659, 0.0576], ["Ga", 0.3333, 0.5004, 0.0577], ["Ga", 0.5011, 0.8342, 0.0564], ["Ga", 0.5, 0.3343, 0.0575], ["Ga", 0.6669, 0.6679, 0.0564], ["Ga", 0.8328, 0.9984, 0.0562], ["Ga", 0.6662, 0.1662, 0.0575], ["Ga", 0.8333, 0.5015, 0.0571], ["Ga", 0.9999, 0.8332, 0.0563], ["Ga", 0.9994, 0.3325, 0.0574], ["N", 0.0, 0.5, 0.0714], ["N", 0.1667, 0.8333, 0.0714], ["N", 0.0, 0.0, 0.0714], ["N", 0.1667, 0.3333, 0.0714], ["N", 0.3333, 0.6667, 0.0714], ["N", 0.3333, 0.1667, 0.0714], ["N", 0.5, 0.5, 0.0714], ["N", 0.6667, 0.8333, 0.0714], ["N", 0.5, 0.0, 0.0714], ["N", 0.6667, 0.3333, 0.0714], ["N", 0.8333, 0.6667, 0.0714], ["N", 0.8333, 0.1667, 0.0714], ["Ga", 0.0, 0.5, 0.1145], ["Ga", 0.1667, 0.8333, 0.1145], ["Ga", 0.0, 0.0, 0.1145], ["Ga", 0.1667, 0.3333, 0.1145], ["Ga", 0.3333, 0.6667, 0.1145], ["Ga", 0.3333, 0.1667, 0.1145], ["Ga", 0.5, 0.5, 0.1145], ["Ga", 0.6667, 0.8333, 0.1145], ["Ga", 0.5, 0.0, 0.1145], ["Ga", 0.6667, 0.3333, 0.1145], ["Ga", 0.8333, 0.6667, 0.1145], ["Ga", 0.8333, 0.1667, 0.1145], ["N", 0.1667, 0.6667, 0.1286], ["N", 0.3333, 1.0, 0.1286], ["N", 0.1667, 0.1667, 0.1286], ["N", 0.3333, 0.5, 0.1286], ["N", 0.5, 0.8333, 0.1286], ["N", 0.5, 0.3333, 0.1286], ["N", 0.6667, 0.6667, 0.1286], ["N", 0.8333, 1.0, 0.1286], ["N", 0.6667, 0.1667, 0.1286], ["N", 0.8333, 0.5, 0.1286], ["N", 0.0, 0.8333, 0.1286], ["N", 1.0, 0.3333, 0.1286], ["Ga", 0.1667, 0.6667, 0.1718], ["Ga", 0.3333, 1.0, 0.1718], ["Ga", 0.1667, 0.1667, 0.1718], ["Ga", 0.3333, 0.5, 0.1718], ["Ga", 0.5, 0.8333, 0.1718], ["Ga", 0.5, 0.3333, 0.1718], ["Ga", 0.6667, 0.6667, 0.1718], ["Ga", 0.8333, 1.0, 0.1718], ["Ga", 0.6667, 0.1667, 0.1718], ["Ga", 0.8333, 0.5, 0.1718], ["Ga", 0.0, 0.8333, 0.1718], ["Ga", 1.0, 0.3333, 0.1718], ["N", 0.0, 0.5, 0.1859], ["N", 0.1667, 0.8333, 0.1859], ["N", 0.0, 0.0, 0.1859], ["N", 0.1667, 0.3333, 0.1859], ["N", 0.3333, 0.6667, 0.1859], ["N", 0.3333, 0.1667, 0.1859], ["N", 0.5, 0.5, 0.1859], ["N", 0.6667, 0.8333, 0.1859], ["N", 0.5, 0.0, 0.1859], ["N", 0.6667, 0.3333, 0.1859], ["N", 0.8333, 0.6667, 0.1859], ["N", 0.8333, 0.1667, 0.1859], ["Ga", 0.0, 0.5, 0.2291], ["Ga", 0.1667, 0.8333, 0.2291], ["Ga", 0.0, 0.0, 0.2291], ["Ga", 0.1667, 0.3333, 0.2291], ["Ga", 0.3333, 0.6667, 0.2291], ["Ga", 0.3333, 0.1667, 0.2291], ["Ga", 0.5, 0.5, 0.2291], ["Ga", 0.6667, 0.8333, 0.2291], ["Ga", 0.5, 0.0, 0.2291], ["Ga", 0.6667, 0.3333, 0.2291], ["Ga", 0.8333, 0.6667, 0.2291], ["Ga", 0.8333, 0.1667, 0.2291], ["N", 0.1667, 0.6667, 0.2432], ["N", 0.3333, 1.0, 0.2432], ["N", 0.1667, 0.1667, 0.2432], ["N", 0.3333, 0.5, 0.2432], ["N", 0.5, 0.8333, 0.2432], ["N", 0.5, 0.3333, 0.2432], ["N", 0.6667, 0.6667, 0.2432], ["N", 0.8333, 1.0, 0.2432], ["N", 0.6667, 0.1667, 0.2432], ["N", 0.8333, 0.5, 0.2432], ["N", 0.0, 0.8333, 0.2432], ["N", 1.0, 0.3333, 0.2432], ["H", 0.3333, 1.0, 0.2657], ["H", 0.1667, 0.1667, 0.2657], ["H", 0.3333, 0.5, 0.2657], ["H", 0.5, 0.8333, 0.2657], ["H", 0.6667, 0.6667, 0.2657], ["H", 0.6667, 0.1667, 0.2657], ["H", 0.8333, 0.5, 0.2657], ["H", 0.0, 0.8333, 0.2657], ["H", 1.0, 0.3333, 0.2657], ["O", 0.2094, 0.449, 0.8643], ["Zr", 0.8633, 0.6848, 0.7418], ["O", 0.6516, 0.7169, 0.8143], ["O", 0.7433, 0.4037, 0.8727], ["Al", 0.3562, 0.9153, 0.6795], ["Al", 0.4829, 0.1726, 0.7274], ["Zr", 0.4532, 0.9138, 0.8573], ["O", 0.6617, 0.0473, 0.9055], ["Al", 0.9233, 0.4919, 0.8826], ["O", 0.3902, 0.0941, 0.7616], ["O", 0.1566, 0.3188, 0.6593], ["Al", 0.8128, 0.8829, 0.8125], ["O", 0.056, 0.2074, 0.9118], ["Zr", 0.3233, 0.1559, 0.8744], ["O", 0.986, 0.0204, 0.6592], ["O", 0.1102, 0.7771, 0.9575], ["Al", 0.9959, 0.0005, 0.7392], ["Al", 0.1232, 0.6015, 0.7366], ["Al", 0.0977, 0.4439, 0.8333], ["Al", 0.608, 0.4424, 0.877], ["O", 0.3176, 0.5982, 0.6579], ["O", 0.6524, 0.8469, 0.9544], ["O", 0.8238, 0.1514, 0.9589], ["O", 0.323, 0.1791, 0.9624], ["O", 0.3953, 0.8742, 0.8167], ["O", 0.6641, 0.6081, 0.7583], ["O", 0.7219, 0.3599, 0.6615], ["O", 0.1027, 0.7762, 0.8037], ["Al", 0.1437, 0.462, 0.6765], ["Al", 0.0637, 0.9141, 0.7924], ["O", 0.9998, 0.7515, 0.8638], ["O", 0.9799, 0.1405, 0.7563], ["O", 0.47, 0.3247, 0.7327], ["O", 0.2206, 0.5835, 0.8063], ["O", 0.8836, 0.5365, 0.7618], ["O", 0.8746, 0.3285, 0.9021], ["O", 0.3478, 0.0044, 0.7105], ["Al", 0.9653, 0.6663, 0.8297], ["O", 0.1788, 0.5083, 0.919], ["O", 0.2876, 0.7565, 0.8863], ["O", 0.1101, 0.9188, 0.907], ["O", 0.8941, 0.8706, 0.774], ["Zr", 0.9582, 0.9108, 0.8727], ["O", 0.8233, 0.7016, 0.958], ["Al", 0.2497, 0.7504, 0.7977], ["O", 0.0327, 0.6309, 0.9078], ["Al", 0.1513, 0.8007, 0.8873], ["Al", 0.8076, 0.1802, 0.8281], ["Al", 0.6135, 0.5561, 0.7962], ["O", 0.4412, 0.6116, 0.9127], ["O", 0.7757, 0.1421, 0.654], ["O", 0.0101, 0.3352, 0.7038], ["O", 0.4806, 0.5326, 0.9609], ["O", 0.244, 0.7654, 0.7569], ["Al", 0.03, 0.1596, 0.7939], ["O", 0.1826, 0.3351, 0.9594], ["O", 0.6874, 0.8568, 0.6596], ["O", 0.2509, 0.3325, 0.7556], ["Zr", 0.981, 0.3131, 0.9358], ["Al", 0.13, 0.6304, 0.9412], ["O", 0.5749, 0.5111, 0.6563], ["O", 0.6455, 0.2068, 0.7158], ["O", 0.6525, 0.1088, 0.8507], ["O", 0.2175, 0.5966, 0.7049], ["Al", 0.0905, 0.2638, 0.874], ["O", 0.5181, 0.1807, 0.8973], ["O", 0.101, 0.9127, 0.7503], ["Al", 0.3945, 0.6609, 0.6939], ["Zr", 0.3738, 0.2734, 0.7764], ["Al", 0.7715, 0.4251, 0.7918], ["Al", 0.2666, 0.9314, 0.7452], ["O", 0.2915, 0.6539, 0.9617], ["O", 0.0097, 0.5385, 0.846], ["O", 0.9597, 0.2694, 0.8515], ["O", 0.8569, 0.0635, 0.8092], ["O", 0.1205, 0.3294, 0.807], ["O", 0.1065, 0.1473, 0.7118], ["Zr", 0.8052, 0.2534, 0.6906], ["Al", 0.6205, 0.7287, 0.8529], ["O", 0.8452, 0.8178, 0.9108], ["O", 0.42, 0.4739, 0.7933], ["O", 0.3083, 0.2351, 0.9122], ["O", 0.0217, 0.6598, 0.7139], ["O", 0.1912, 0.8127, 0.661], ["Zr", 0.5012, 0.2575, 0.9367], ["Al", 0.1492, 0.1612, 0.6743], ["O", 0.5216, 0.0283, 0.9587], ["O", 0.6464, 0.6178, 0.8754], ["O", 0.0405, 0.0099, 0.9572], ["O", 0.4611, 0.3274, 0.8554], ["Al", 0.6229, 0.9664, 0.6743], ["O", 0.024, 0.5081, 0.6593], ["Al", 0.3259, 0.5276, 0.9438], ["O", 0.4684, 0.5829, 0.7125], ["Al", 0.9859, 0.8383, 0.9388], ["O", 0.6612, 0.3343, 0.962], ["O", 0.7637, 0.0402, 0.7009], ["O", 0.2951, 0.9633, 0.864], ["Al", 0.0942, 0.2913, 0.7347], ["O", 0.1209, 0.1236, 0.8632], ["O", 0.9664, 0.8873, 0.8256], ["Al", 0.8401, 0.9429, 0.6843], ["Al", 0.034, 0.6649, 0.6753], ["O", 0.721, 0.5517, 0.7092], ["O", 0.0016, 0.4786, 0.9611], ["O", 0.5947, 0.4529, 0.9166], ["Al", 0.3172, 0.6084, 0.8864], ["O", 0.777, 0.8915, 0.8547], ["O", 0.1276, 0.4602, 0.7539], ["O", 0.4613, 0.8414, 0.6928], ["O", 0.5862, 0.3759, 0.7894], ["Al", 0.6544, 0.0057, 0.9423], ["Al", 0.7154, 0.5132, 0.6721], ["Al", 0.2483, 0.4606, 0.783], ["O", 0.8155, 0.305, 0.8039], ["Al", 0.1768, 0.1775, 0.9405], ["O", 0.1641, 0.1051, 0.7933], ["Al", 0.6901, 0.2016, 0.8867], ["Al", 0.5594, 0.511, 0.7271], ["O", 0.2836, 0.1423, 0.6592], ["Zr", 0.646, 0.6586, 0.9263], ["O", 0.8816, 0.6556, 0.6585], ["O", 0.4683, 0.7327, 0.8602], ["O", 0.8841, 0.8678, 0.7135], ["O", 0.7972, 0.5747, 0.8136], ["O", 0.5013, 0.0133, 0.6561]]}, "structure_after_r2scan": {"lattice_angstrom": [[9.567, 5.524, 0.0], [-9.567, 5.524, 0.0], [0.0, 0.0, 45.356]], "sites_fractional": [["Ga", 0.0023, 0.4993, 0.6177], ["Ga", 0.1747, 0.834, 0.6187], ["Ga", 0.0002, 0.0024, 0.6184], ["Ga", 0.1721, 0.3328, 0.618], ["Ga", 0.3367, 0.6581, 0.6191], ["Ga", 0.3314, 0.1658, 0.6207], ["Ga", 0.5103, 0.4986, 0.6198], ["Ga", 0.6724, 0.8331, 0.6186], ["Ga", 0.503, 0.0043, 0.6156], ["Ga", 0.6722, 0.3317, 0.6206], ["Ga", 0.842, 0.6681, 0.6181], ["Ga", 0.8312, 0.1648, 0.6159], ["N", 0.1719, 0.6658, 0.6047], ["N", 0.3337, 0.0006, 0.6045], ["N", 0.1663, 0.1656, 0.604], ["N", 0.3415, 0.4957, 0.6042], ["N", 0.5019, 0.8309, 0.6057], ["N", 0.5027, 0.3271, 0.6056], ["N", 0.6759, 0.6704, 0.6045], ["N", 0.8346, 0.9995, 0.6034], ["N", 0.6675, 0.1695, 0.6025], ["N", 0.8365, 0.4992, 0.6042], ["N", 0.0077, 0.837, 0.6058], ["N", 0.003, 0.3331, 0.6048], ["Ga", 0.1676, 0.6668, 0.5615], ["Ga", 0.3328, 0.0008, 0.5614], ["Ga", 0.167, 0.1667, 0.5614], ["Ga", 0.3349, 0.4991, 0.5614], ["Ga", 0.5002, 0.8323, 0.5617], ["Ga", 0.5003, 0.3319, 0.5624], ["Ga", 0.6676, 0.667, 0.5615], ["Ga", 0.8335, 0.9995, 0.5609], ["Ga", 0.6666, 0.1683, 0.5604], ["Ga", 0.8329, 0.4992, 0.5613], ["Ga", 0.001, 0.834, 0.5618], ["Ga", 0.0008, 0.3335, 0.5613], ["N", 0.0, 0.5, 0.5472], ["N", 0.1667, 0.8333, 0.5472], ["N", 0.0, 0.0, 0.5472], ["N", 0.1667, 0.3333, 0.5472], ["N", 0.3333, 0.6667, 0.5472], ["N", 0.3333, 0.1667, 0.5472], ["N", 0.5, 0.5, 0.5472], ["N", 0.6667, 0.8333, 0.5472], ["N", 0.5, 0.0, 0.5472], ["N", 0.6667, 0.3333, 0.5472], ["N", 0.8333, 0.6667, 0.5472], ["N", 0.8333, 0.1667, 0.5472], ["Ga", 0.0, 0.5, 0.5041], ["Ga", 0.1667, 0.8333, 0.5041], ["Ga", 0.0, 0.0, 0.5041], ["Ga", 0.1667, 0.3333, 0.5041], ["Ga", 0.3333, 0.6667, 0.5041], ["Ga", 0.3333, 0.1667, 0.5041], ["Ga", 0.5, 0.5, 0.5041], ["Ga", 0.6667, 0.8333, 0.5041], ["Ga", 0.5, 0.0, 0.5041], ["Ga", 0.6667, 0.3333, 0.5041], ["Ga", 0.8333, 0.6667, 0.5041], ["Ga", 0.8333, 0.1667, 0.5041], ["N", 0.1667, 0.6667, 0.49], ["N", 0.3333, 1.0, 0.49], ["N", 0.1667, 0.1667, 0.49], ["N", 0.3333, 0.5, 0.49], ["N", 0.5, 0.8333, 0.49], ["N", 0.5, 0.3333, 0.49], ["N", 0.6667, 0.6667, 0.49], ["N", 0.8333, 1.0, 0.49], ["N", 0.6667, 0.1667, 0.49], ["N", 0.8333, 0.5, 0.49], ["N", 0.0, 0.8333, 0.49], ["N", 1.0, 0.3333, 0.49], ["Ga", 0.1667, 0.6667, 0.4468], ["Ga", 0.3333, 1.0, 0.4468], ["Ga", 0.1667, 0.1667, 0.4468], ["Ga", 0.3333, 0.5, 0.4468], ["Ga", 0.5, 0.8333, 0.4468], ["Ga", 0.5, 0.3333, 0.4468], ["Ga", 0.6667, 0.6667, 0.4468], ["Ga", 0.8333, 1.0, 0.4468], ["Ga", 0.6667, 0.1667, 0.4468], ["Ga", 0.8333, 0.5, 0.4468], ["Ga", 0.0, 0.8333, 0.4468], ["Ga", 1.0, 0.3333, 0.4468], ["N", 0.0, 0.5, 0.4327], ["N", 0.1667, 0.8333, 0.4327], ["N", 0.0, 0.0, 0.4327], ["N", 0.1667, 0.3333, 0.4327], ["N", 0.3333, 0.6667, 0.4327], ["N", 0.3333, 0.1667, 0.4327], ["N", 0.5, 0.5, 0.4327], ["N", 0.6667, 0.8333, 0.4327], ["N", 0.5, 0.0, 0.4327], ["N", 0.6667, 0.3333, 0.4327], ["N", 0.8333, 0.6667, 0.4327], ["N", 0.8333, 0.1667, 0.4327], ["Ga", 0.0, 0.5, 0.3896], ["Ga", 0.1667, 0.8333, 0.3896], ["Ga", 0.0, 0.0, 0.3896], ["Ga", 0.1667, 0.3333, 0.3896], ["Ga", 0.3333, 0.6667, 0.3896], ["Ga", 0.3333, 0.1667, 0.3896], ["Ga", 0.5, 0.5, 0.3896], ["Ga", 0.6667, 0.8333, 0.3896], ["Ga", 0.5, 0.0, 0.3896], ["Ga", 0.6667, 0.3333, 0.3896], ["Ga", 0.8333, 0.6667, 0.3896], ["Ga", 0.8333, 0.1667, 0.3896], ["N", 0.1667, 0.6667, 0.3755], ["N", 0.3333, 1.0, 0.3755], ["N", 0.1667, 0.1667, 0.3755], ["N", 0.3333, 0.5, 0.3755], ["N", 0.5, 0.8333, 0.3755], ["N", 0.5, 0.3333, 0.3755], ["N", 0.6667, 0.6667, 0.3755], ["N", 0.8333, 1.0, 0.3755], ["N", 0.6667, 0.1667, 0.3755], ["N", 0.8333, 0.5, 0.3755], ["N", 0.0, 0.8333, 0.3755], ["N", 1.0, 0.3333, 0.3755], ["H", 0.3333, 1.0, 0.353], ["H", 0.1667, 0.1667, 0.353], ["H", 0.3333, 0.5, 0.353], ["H", 0.5, 0.8333, 0.353], ["H", 0.6667, 0.6667, 0.353], ["H", 0.6667, 0.1667, 0.353], ["H", 0.8333, 0.5, 0.353], ["H", 0.0, 0.8333, 0.353], ["H", 1.0, 0.3333, 0.353], ["Ga", 0.996, 0.499, 0.0018], ["Ga", 0.158, 0.828, 0.9979], ["Ga", 0.0005, 0.0013, 0.9987], ["Ga", 0.1676, 0.3351, 0.0019], ["Ga", 0.3283, 0.6712, 0.0018], ["Ga", 0.3298, 0.1669, 0.0027], ["Ga", 0.496, 0.5036, 0.0006], ["Ga", 0.6615, 0.8324, 0.9964], ["Ga", 0.4979, 0.0033, 0.9985], ["Ga", 0.666, 0.3349, 0.0017], ["Ga", 0.829, 0.6692, 0.9981], ["Ga", 0.8275, 0.1636, 0.001], ["N", 0.1605, 0.6673, 0.0152], ["N", 0.3272, 0.9957, 0.013], ["N", 0.1622, 0.1668, 0.015], ["N", 0.3295, 0.503, 0.0152], ["N", 0.4992, 0.8362, 0.0134], ["N", 0.4977, 0.3368, 0.0148], ["N", 0.6641, 0.6699, 0.0134], ["N", 0.8309, 0.9968, 0.0126], ["N", 0.665, 0.1674, 0.0152], ["N", 0.8321, 0.5049, 0.014], ["N", 0.997, 0.8345, 0.0134], ["N", 0.9968, 0.3304, 0.0142], ["Ga", 0.166, 0.6675, 0.0576], ["Ga", 0.3324, 0.9981, 0.0565], ["Ga", 0.1653, 0.1661, 0.0577], ["Ga", 0.3332, 0.5006, 0.0577], ["Ga", 0.5011, 0.8343, 0.0565], ["Ga", 0.5, 0.3344, 0.0575], ["Ga", 0.6669, 0.668, 0.0564], ["Ga", 0.8328, 0.9985, 0.0563], ["Ga", 0.6662, 0.1663, 0.0575], ["Ga", 0.8332, 0.5016, 0.0571], ["Ga", 0.9998, 0.8333, 0.0564], ["Ga", 0.9994, 0.3326, 0.0574], ["N", 0.0, 0.5, 0.0714], ["N", 0.1667, 0.8333, 0.0714], ["N", 0.0, 0.0, 0.0714], ["N", 0.1667, 0.3333, 0.0714], ["N", 0.3333, 0.6667, 0.0714], ["N", 0.3333, 0.1667, 0.0714], ["N", 0.5, 0.5, 0.0714], ["N", 0.6667, 0.8333, 0.0714], ["N", 0.5, 0.0, 0.0714], ["N", 0.6667, 0.3333, 0.0714], ["N", 0.8333, 0.6667, 0.0714], ["N", 0.8333, 0.1667, 0.0714], ["Ga", 0.0, 0.5, 0.1145], ["Ga", 0.1667, 0.8333, 0.1145], ["Ga", 0.0, 0.0, 0.1145], ["Ga", 0.1667, 0.3333, 0.1145], ["Ga", 0.3333, 0.6667, 0.1145], ["Ga", 0.3333, 0.1667, 0.1145], ["Ga", 0.5, 0.5, 0.1145], ["Ga", 0.6667, 0.8333, 0.1145], ["Ga", 0.5, 0.0, 0.1145], ["Ga", 0.6667, 0.3333, 0.1145], ["Ga", 0.8333, 0.6667, 0.1145], ["Ga", 0.8333, 0.1667, 0.1145], ["N", 0.1667, 0.6667, 0.1286], ["N", 0.3333, 1.0, 0.1286], ["N", 0.1667, 0.1667, 0.1286], ["N", 0.3333, 0.5, 0.1286], ["N", 0.5, 0.8333, 0.1286], ["N", 0.5, 0.3333, 0.1286], ["N", 0.6667, 0.6667, 0.1286], ["N", 0.8333, 1.0, 0.1286], ["N", 0.6667, 0.1667, 0.1286], ["N", 0.8333, 0.5, 0.1286], ["N", 0.0, 0.8333, 0.1286], ["N", 1.0, 0.3333, 0.1286], ["Ga", 0.1667, 0.6667, 0.1718], ["Ga", 0.3333, 1.0, 0.1718], ["Ga", 0.1667, 0.1667, 0.1718], ["Ga", 0.3333, 0.5, 0.1718], ["Ga", 0.5, 0.8333, 0.1718], ["Ga", 0.5, 0.3333, 0.1718], ["Ga", 0.6667, 0.6667, 0.1718], ["Ga", 0.8333, 1.0, 0.1718], ["Ga", 0.6667, 0.1667, 0.1718], ["Ga", 0.8333, 0.5, 0.1718], ["Ga", 0.0, 0.8333, 0.1718], ["Ga", 1.0, 0.3333, 0.1718], ["N", 0.0, 0.5, 0.1859], ["N", 0.1667, 0.8333, 0.1859], ["N", 0.0, 0.0, 0.1859], ["N", 0.1667, 0.3333, 0.1859], ["N", 0.3333, 0.6667, 0.1859], ["N", 0.3333, 0.1667, 0.1859], ["N", 0.5, 0.5, 0.1859], ["N", 0.6667, 0.8333, 0.1859], ["N", 0.5, 0.0, 0.1859], ["N", 0.6667, 0.3333, 0.1859], ["N", 0.8333, 0.6667, 0.1859], ["N", 0.8333, 0.1667, 0.1859], ["Ga", 0.0, 0.5, 0.2291], ["Ga", 0.1667, 0.8333, 0.2291], ["Ga", 0.0, 0.0, 0.2291], ["Ga", 0.1667, 0.3333, 0.2291], ["Ga", 0.3333, 0.6667, 0.2291], ["Ga", 0.3333, 0.1667, 0.2291], ["Ga", 0.5, 0.5, 0.2291], ["Ga", 0.6667, 0.8333, 0.2291], ["Ga", 0.5, 0.0, 0.2291], ["Ga", 0.6667, 0.3333, 0.2291], ["Ga", 0.8333, 0.6667, 0.2291], ["Ga", 0.8333, 0.1667, 0.2291], ["N", 0.1667, 0.6667, 0.2432], ["N", 0.3333, 1.0, 0.2432], ["N", 0.1667, 0.1667, 0.2432], ["N", 0.3333, 0.5, 0.2432], ["N", 0.5, 0.8333, 0.2432], ["N", 0.5, 0.3333, 0.2432], ["N", 0.6667, 0.6667, 0.2432], ["N", 0.8333, 1.0, 0.2432], ["N", 0.6667, 0.1667, 0.2432], ["N", 0.8333, 0.5, 0.2432], ["N", 0.0, 0.8333, 0.2432], ["N", 1.0, 0.3333, 0.2432], ["H", 0.3333, 1.0, 0.2657], ["H", 0.1667, 0.1667, 0.2657], ["H", 0.3333, 0.5, 0.2657], ["H", 0.5, 0.8333, 0.2657], ["H", 0.6667, 0.6667, 0.2657], ["H", 0.6667, 0.1667, 0.2657], ["H", 0.8333, 0.5, 0.2657], ["H", 0.0, 0.8333, 0.2657], ["H", 1.0, 0.3333, 0.2657], ["O", 0.208, 0.4492, 0.8645], ["Zr", 0.8611, 0.6856, 0.7425], ["O", 0.6497, 0.7181, 0.8145], ["O", 0.7427, 0.406, 0.8734], ["Al", 0.3567, 0.9176, 0.68], ["Al", 0.4832, 0.1741, 0.728], ["Zr", 0.4506, 0.9146, 0.8575], ["O", 0.6632, 0.0495, 0.9059], ["Al", 0.9221, 0.4928, 0.8831], ["O", 0.39, 0.0959, 0.762], ["O", 0.1582, 0.321, 0.6595], ["Al", 0.8109, 0.8842, 0.8129], ["O", 0.0556, 0.2089, 0.912], ["Zr", 0.3236, 0.1579, 0.8744], ["O", 0.9868, 0.0226, 0.6594], ["O", 0.1097, 0.7782, 0.9578], ["Al", 0.9962, 0.002, 0.7396], ["Al", 0.1278, 0.6053, 0.7366], ["Al", 0.0962, 0.444, 0.8336], ["Al", 0.6079, 0.4452, 0.8773], ["O", 0.3192, 0.6014, 0.6579], ["O", 0.6527, 0.8483, 0.955], ["O", 0.824, 0.1529, 0.9593], ["O", 0.3238, 0.1826, 0.9627], ["O", 0.3926, 0.8759, 0.8169], ["O", 0.6611, 0.6092, 0.7585], ["O", 0.7225, 0.3608, 0.6616], ["O", 0.0997, 0.7759, 0.8042], ["Al", 0.1453, 0.464, 0.6768], ["Al", 0.0619, 0.9143, 0.7928], ["O", 0.9986, 0.7526, 0.8639], ["O", 0.98, 0.1415, 0.7567], ["O", 0.4703, 0.326, 0.7331], ["O", 0.2181, 0.5841, 0.8066], ["O", 0.8754, 0.5383, 0.7631], ["O", 0.8746, 0.3299, 0.9023], ["O", 0.348, 0.0059, 0.711], ["Al", 0.9633, 0.6644, 0.8302], ["O", 0.1788, 0.5102, 0.9191], ["O", 0.2858, 0.7572, 0.8864], ["O", 0.1074, 0.9187, 0.9072], ["O", 0.8926, 0.8699, 0.7742], ["Zr", 0.957, 0.912, 0.8728], ["O", 0.8232, 0.7031, 0.9582], ["Al", 0.2474, 0.751, 0.798], ["O", 0.0318, 0.6323, 0.9081], ["Al", 0.1501, 0.8019, 0.8875], ["Al", 0.8055, 0.1809, 0.8283], ["Al", 0.6089, 0.557, 0.7964], ["O", 0.4405, 0.6134, 0.9128], ["O", 0.7749, 0.1426, 0.6543], ["O", 0.0106, 0.3367, 0.7039], ["O", 0.48, 0.5349, 0.9611], ["O", 0.2446, 0.7679, 0.7572], ["Al", 0.0284, 0.16, 0.7945], ["O", 0.182, 0.3362, 0.9596], ["O", 0.6884, 0.8591, 0.6598], ["O", 0.25, 0.3351, 0.7555], ["Zr", 0.9803, 0.3142, 0.936], ["Al", 0.1299, 0.6321, 0.9414], ["O", 0.574, 0.5103, 0.6565], ["O", 0.6449, 0.2073, 0.7159], ["O", 0.6515, 0.1091, 0.8511], ["O", 0.2204, 0.5981, 0.7051], ["Al", 0.0893, 0.2642, 0.8742], ["O", 0.5176, 0.1816, 0.8975], ["O", 0.101, 0.9149, 0.7506], ["Al", 0.397, 0.6638, 0.6938], ["Zr", 0.3707, 0.2746, 0.7766], ["Al", 0.7653, 0.4255, 0.7931], ["Al", 0.2667, 0.9339, 0.7457], ["O", 0.2908, 0.6546, 0.962], ["O", 0.0088, 0.5384, 0.8466], ["O", 0.9584, 0.269, 0.8515], ["O", 0.8545, 0.0646, 0.8094], ["O", 0.1189, 0.3303, 0.8071], ["O", 0.1058, 0.1485, 0.712], ["Zr", 0.8052, 0.254, 0.6911], ["Al", 0.6184, 0.7301, 0.8531], ["O", 0.8437, 0.8186, 0.9108], ["O", 0.4167, 0.4752, 0.7935], ["O", 0.3069, 0.2346, 0.9123], ["O", 0.0218, 0.6583, 0.7144], ["O", 0.1913, 0.8139, 0.6614], ["Zr", 0.5004, 0.2583, 0.9368], ["Al", 0.1502, 0.1629, 0.6747], ["O", 0.5218, 0.0283, 0.959], ["O", 0.6442, 0.6197, 0.8758], ["O", 0.0404, 0.0116, 0.9575], ["O", 0.4605, 0.3302, 0.8559], ["Al", 0.6233, 0.9684, 0.6746], ["O", 0.0259, 0.5108, 0.6595], ["Al", 0.3257, 0.5293, 0.9438], ["O", 0.4695, 0.5845, 0.7124], ["Al", 0.9846, 0.8394, 0.9388], ["O", 0.6597, 0.3342, 0.9621], ["O", 0.7638, 0.0425, 0.7013], ["O", 0.2923, 0.9634, 0.8645], ["Al", 0.093, 0.2924, 0.735], ["O", 0.1204, 0.1249, 0.8636], ["O", 0.9662, 0.8919, 0.8259], ["Al", 0.8413, 0.9463, 0.6847], ["Al", 0.0338, 0.6661, 0.6759], ["O", 0.7207, 0.5515, 0.7096], ["O", 0.0022, 0.4798, 0.9613], ["O", 0.5931, 0.454, 0.9169], ["Al", 0.3154, 0.609, 0.8866], ["O", 0.7748, 0.8924, 0.855], ["O", 0.1244, 0.4615, 0.7542], ["O", 0.4622, 0.8442, 0.6932], ["O", 0.5816, 0.3767, 0.7902], ["Al", 0.6552, 0.007, 0.9426], ["Al", 0.7147, 0.5132, 0.6725], ["Al", 0.2458, 0.4621, 0.7832], ["O", 0.8105, 0.3059, 0.8046], ["Al", 0.1762, 0.1787, 0.9406], ["O", 0.1629, 0.1063, 0.7935], ["Al", 0.6895, 0.2022, 0.8869], ["Al", 0.5589, 0.5116, 0.7272], ["O", 0.2846, 0.1444, 0.6595], ["Zr", 0.645, 0.6598, 0.9265], ["O", 0.8813, 0.6561, 0.659], ["O", 0.4663, 0.7342, 0.8605], ["O", 0.8837, 0.8705, 0.7138], ["O", 0.7933, 0.5747, 0.8151], ["O", 0.501, 0.0144, 0.6563]]}, "definitions": "The barrier for holes is the channel's valence edge less the insulator's, and that for electrons is the insulator's conduction edge less the channel's. By our own rule, the glass's valence edge passes over one filled level for every 20 anions, which in oxides usually puts it 0.2 to 0.7 eV under the highest, and with nitrogen can put it further. Its conduction edge passes over up to as many empty levels that are spread over fewer than ten atoms.", "run_times": ["r²SCAN and HSE06 on the channel's crystal (4 atoms): 11 s on 16 vCPUs (Intel Xeon).", "melt, quench and vibrations of the glass with PET-MAD, 6 runs (117 atoms): 1,742 to 2,036 s each on 4 vCPUs (AMD EPYC).", "r²SCAN relaxation of the glass in the DFT code, 6 runs (117 atoms): 76 to 155 s each on 16 vCPUs (AMD EPYC).", "levels of the glass in the DFT code, once with HSE06 and twice with dielectric-dependent PBE0, 6 runs (117 atoms): 183 to 351 s each on 16 vCPUs (AMD EPYC, Intel Xeon).", "melt and quench of the insulator on the channel with PET-MAD, 10 runs (294 atoms): 998 to 1,657 s each on 16 vCPUs (AMD EPYC, Intel Xeon).", "r²SCAN relaxation of the stack in the DFT code, 10 runs (384 atoms): 282 to 638 s each on 16 vCPUs (AMD EPYC, Intel Xeon)."]}